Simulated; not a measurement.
{"material": "A free film of wurtzite (P6₃mc) ZnO with (0001) faces, 4 layers of cations thick, in a 2×2 cell, at its crystal's own lattice, with 2 × (OH⁻ added on the polarisation's positive face and H⁺ added on its negative one) in the cell", "series": ["A free film of wurtzite (P6₃mc) ZnO with (0001) faces, 4 layers of cations thick, in a 2×2 cell, at its crystal's own lattice. What changes is what cancels the polarisation's bound charge.", "A free film of wurtzite (P6₃mc) ZnO with (0001) faces, in a 2×2 cell, at its crystal's own lattice, with 2 × (OH⁻ added on the polarisation's positive face and H⁺ added on its negative one) in the cell. What changes is the thickness."], "method": "Plane-wave PAW DFT in VASP 6.6.1, with static nuclei and a 600 eV cutoff, on a neutral periodic film of Zn16O18H4 with 14 Å of vacuum and a dipole correction. It was cut from the crystal's r²SCAN+rVV10 structure (indexed on a cell of 3.231, 3.231 and 5.200 Å at 90.0°, 90.0° and 120.0°), with a face of 6.461 × 6.461 Å at 60.0°. Energies are on a 3×3 k-mesh. Levels are on a 3×3 one with Γ, which can miss a band's edge, and so are HSE06's energies, as differences from r²SCAN+rVV10's. One-shot HSE06 is HSE06's energy and levels on r²SCAN+rVV10's orbitals, without self-consistency. There is no vibrational energy, substrate or electrode. The learned potential PET-MAD, with an electrostatic term of ours, relaxed 882 arrangements of a face on 1 cut of the crystal, with the inside held, and then 30 whole films. With its steps, r²SCAN+rVV10 relaxed 3 structures, and this is the lowest that keeps the phase. The others ended +0.07 and +0.09 eV from it. No larger cell was searched, and no other phase unless the film fell into it. Its cations were cut only as they can be in the face's smallest cell. Every atom was free, with no symmetry. The other functionals' values are single points on that structure and on its crystal's. By our own marks, a film keeps its phase if at most a twentieth of its middle layers' bonds break, as few are new, and as vectors they lie within 0.28 Å of the crystal's on average. A bond that moves by over 1.2 Å counts as broken.", "known_errors": ["We have no measured energy for this sort of ending.", "The crystals' ionisation energies in HSE06, one-shot or self-consistent, against 9 from photoemission on oxides and GaN: 7% off on average (our mark is 10%), and 3 are too large in size; the changes between them are 71% off (mark 50%), and 24 of 27 go the right way. This missed our marks.", "A search with twice the effort, from another seed, found a lower form, by over 0.02 J/m², in 3 of 34 films with an ending or moved ions that keep their phase. The largest gain was 0.09 J/m², or 8% of their mean surface energy.", "The records give the forms so found, but a film with no such start may have missed as much.", "With hydrogen on the faces, the levels depend on which of several nearly tied arrangements is lowest. In 33 of our first 94 watered films with several forms, those within 0.1 eV of each other differed by over 0.5 eV in the vacuum's step, and by up to 1.9 eV, or 30% of an ionisation energy.", "In PBEsol, Quantum ESPRESSO's energies for each area differ from VASP's by 1.1% on average, in 82 of our bare films.", "On average over the 27 of our bare ZnO films that had both, one-shot HSE06 differs from self-consistent HSE06 by 0.4% in the energy for each area, +0.32 eV (+5.0%) in the ionisation energy and +0.09 eV (+3.4%) in the gap."], "doubts": ["Some of these results are doubtful; see the notes after them."], "thickness_at_the_crystal's_density_nm": 1.04, "r²SCAN+rVV10_phase": "Of the 48 bonds that its middle has as cut, it has broken 0, and it has made 0 new. As vectors they lie 0.12 Å from the crystal's. The coordination there is 4.0. So it keeps its phase.", "energies": {"about": "The film's energy over that of its crystal and the gases, for the area of its two faces, so it's their mean. The cell takes up 2 H2O, as free molecules at 0 K.", "surface_energy_J_per_m2": {"r²SCAN+rVV10": 0.612, "r²SCAN": 0.491, "PBEsol": 0.462, "LDA": 0.486, "one-shot HSE06": 0.446, "spread_as_percent_of_the_main_value": 27}, "the_compound's_usual_phase": "wurtzite (P6₃mc)", "the_film's_energy_over_that_phase's_crystal_and_the_gases_meV_per_cation": {"r²SCAN+rVV10": 172.7, "r²SCAN": 138.6, "PBEsol": 130.5, "LDA": 137.0, "one-shot HSE06": 125.8}, "energy_of_the_change_from_the_bare_film_eV": {"for": "each pair of charges", "r²SCAN+rVV10": -1.796, "r²SCAN": -1.741, "PBEsol": -1.522, "LDA": -1.431, "one-shot HSE06": -1.619, "methods_agree_on_the_sign": "yes"}}, "r²SCAN+rVV10_stress": {"about": "The film's stress beyond its crystal's, as the mean of its two faces. It's positive where a face would shrink, and x is along the cell's first axis.", "surface_stress_N_per_m": {"xx": 0.98, "yy": 0.81, "xy": 0.03}}, "r²SCAN+rVV10_polarisation": {"the_crystal's_bound_charge_by_formal_charges": "1.92 e on each face of the cell (85 μC/cm²), positive on the top", "opposite_charge_of_the_moved_ions_e": 2, "cations'_mean_shift_against_the_anions_along_x_y_and_the_normal_A": {"in_the_crystal": [0.0, 0.0, 0.624], "in_the_film's_middle": [-0.003, 0.0, 0.642]}, "about_that_shift": "The film's is the crystal's, plus the mean change in each middle cation's offset from the centre of the 5 anions that are its nearest in the unstrained crystal.", "that_shift_in_the_middle_along_the_crystal's_as_percent_of_it": 103}, "levels_eV": {"the_top's_vacuum_over_the_bottom's": {"r²SCAN+rVV10": -0.74, "r²SCAN": -0.74, "PBEsol": -0.63, "LDA": -0.66}, "about_the_edges": "Against the vacuum beside each face. The film's own edges are its last filled and first empty levels, wherever in the film they lie. The crystal's edges are those of the bulk, placed by the mean potential at the middle layers' cations, so they leave out surface states and confinement.", "the_film's_own_edges": {"r²SCAN+rVV10": {"top": {"ionisation_energy": 4.24, "electron_affinity": 2.68}, "bottom": {"ionisation_energy": 4.98, "electron_affinity": 3.42}, "gap": 1.56}, "one-shot HSE06": {"top": {"ionisation_energy": 5.3, "electron_affinity": 2.39}, "bottom": {"ionisation_energy": 6.04, "electron_affinity": 3.13}, "gap": 2.91}}, "the_crystal's_edges": {"r²SCAN+rVV10": {"top": {"ionisation_energy": 4.21, "electron_affinity": 3.03}, "bottom": {"ionisation_energy": 4.95, "electron_affinity": 3.76}, "gap": 1.18}, "one-shot HSE06": {"top": {"ionisation_energy": 5.27, "electron_affinity": 2.69}, "bottom": {"ionisation_energy": 6.01, "electron_affinity": 3.43}, "gap": 2.58}}}, "r²SCAN+rVV10_structure": {"about": "Coordinations are Hoppe's effective ones, with their weighted bond lengths. An anion's charge is Bader's, with its hydrogens'. A face's anions are those down to 1.2 Å under its outer layer of cations.", "space_group_within_0.05_A": "P1", "its_cut_leaves_two_like_faces": false, "the_crystal": {"coordination": 4.0, "bond_A": 1.969, "bader_charge_e": 1.27, "anions": ["8 O on 4 cations at 1.97 Å, -1.27 e"]}, "layers_of_cations_from_the_top": {"coordination": [4.3, 4.0, 4.0, 3.8], "bond_A": [2.03, 1.974, 1.972, 1.956], "bader_charge_e": [1.29, 1.27, 1.27, 1.26]}, "spacings_between_them_A": [2.623, 2.601, 2.614], "their_changes_from_the_crystal's_percent": [0.9, 0.0, 0.5], "each_face's_anions_and_any_foreign_ones_inside": {"top": ["4 O on 4 cations at 1.98 Å, -1.26 e", "2 OH on 3 cations at 2.17 Å, -0.70 e"], "bottom": ["2 O on 3 cations at 1.89 Å, -1.25 e", "2 OH on 3 cations at 2.05 Å, -0.65 e"]}, "cell_A": [[6.461, 0.0, 0.0], [3.231, 5.596, 0.0], [0.0, 0.0, 25.7]], "fractional_positions": {"H": "0.0603 0.4670 0.7267; 0.0593 0.9673 0.7266; 0.3376 0.8363 0.2745; 0.8454 0.3333 0.2733", "O": "0.0362 0.4798 0.6897; 0.0353 0.9801 0.6896; 0.6594 0.6696 0.6223; 0.6593 0.1695 0.6220; 0.1689 0.1641 0.6081; 0.1686 0.6639 0.6080; 0.8245 0.3380 0.5153; 0.8242 0.8376 0.5148; 0.3422 0.8285 0.5125; 0.3420 0.3285 0.5118; 0.1657 0.1660 0.4131; 0.1669 0.6682 0.4127; 0.6713 0.6634 0.4113; 0.6737 0.1647 0.4111; 0.3397 0.3345 0.3120; 0.3396 0.8333 0.3120; 0.8404 0.3329 0.3108; 0.8424 0.8341 0.3094", "Zn": "0.8600 0.8190 0.6459; 0.8600 0.3188 0.6458; 0.3162 0.3404 0.6352; 0.3158 0.8404 0.6351; 0.6663 0.6672 0.5441; 0.6656 0.1668 0.5437; 0.1667 0.1668 0.5330; 0.1660 0.6660 0.5329; 0.8301 0.3337 0.4388; 0.8326 0.8360 0.4381; 0.3392 0.8289 0.4365; 0.3418 0.3316 0.4355; 0.1816 0.1774 0.3377; 0.6861 0.6769 0.3360; 0.1604 0.6567 0.3350; 0.6638 0.1542 0.3335"}}, "notes_on_the_results": {"doubts": ["The bare film leaves this phase, so the energy of the change from it includes that, and is only rough. "]}, "run_times": ["a crystal's r²SCAN+rVV10 relaxation in VASP, with steps from PET-MAD, 4 runs (2 to 4 atoms): 198 to 322 s each on 8 vCPUs (AMD EPYC).", "a search of the faces with the learned potential PET-MAD, 5 runs (8 to 38 atoms): 57 to 596 s each on 16 vCPUs (AMD EPYC, Intel Xeon).", "a film's r²SCAN+rVV10 relaxation in VASP, with steps from PET-MAD, 4 runs (38 atoms): 1,212 to 2,285 s each on 16 vCPUs (AMD EPYC, Intel Xeon).", "relaxations with the learned potential PET-MAD, 2 runs (8 to 38 atoms): 24 to 25 s each on 8 vCPUs (AMD EPYC).", "a film's single points in VASP, in r²SCAN+rVV10, r²SCAN, PBEsol and the LDA, with Bader's charges by critic2 (38 atoms): 1,174 s on 16 vCPUs (Intel Xeon).", "a film's one-shot HSE06 single point in VASP, after one in r²SCAN+rVV10 (38 atoms): 643 s on 16 vCPUs (AMD EPYC).", "a crystal's single points in VASP, in r²SCAN+rVV10, r²SCAN, PBEsol and the LDA, with Bader's charges by critic2 (16 atoms): 358 s on 16 vCPUs (Intel Xeon).", "a crystal's one-shot HSE06 single point in VASP, after one in r²SCAN+rVV10 (16 atoms): 521 s on 16 vCPUs (AMD EPYC).", "a crystal's single points in VASP, in r²SCAN+rVV10, r²SCAN, PBEsol and the LDA, with Bader's charges by critic2, 2 runs (4 atoms): 164 to 258 s each on 8 vCPUs (AMD EPYC).", "a crystal's one-shot HSE06 single point in VASP, after one in r²SCAN+rVV10, 2 runs (4 atoms): 316 to 370 s each on 8 vCPUs (AMD EPYC).", "a film's r²SCAN+rVV10 relaxation in VASP, with steps from PET-MAD, 4 runs (8 atoms): 249 to 1,974 s each on 8 vCPUs (AMD EPYC, Intel Xeon).", "a film's single points in VASP, in r²SCAN+rVV10, r²SCAN, PBEsol and the LDA, with Bader's charges by critic2 (8 atoms): 259 s on 8 vCPUs (Intel Xeon).", "a film's one-shot HSE06 single point in VASP, after one in r²SCAN+rVV10 (8 atoms): 204 s on 8 vCPUs (Intel Xeon).", "a film's HSE06 single point in VASP, after one in r²SCAN+rVV10 (8 atoms): 1,119 s on 16 vCPUs (AMD EPYC).", "a crystal's HSE06 single point in VASP, after one in r²SCAN+rVV10 (4 atoms): 1,230 s on 32 vCPUs (AMD EPYC).", "a crystal's r²SCAN+rVV10 relaxation in VASP, with steps from PET-MAD (8 atoms): 727 s on 16 vCPUs (AMD EPYC).", "a molecule's r²SCAN+rVV10 relaxation in VASP, and its single points in the other functionals (3 atoms): 457 s on 16 vCPUs (AMD EPYC)."]}